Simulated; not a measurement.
{"formula": "Rb6I3BrCl2", "space_group": "C2/m", "property": "relaxed structure and formation energy", "method": {"name": "r²SCAN+rVV10", "program": "dft"}, "notes": ["A learned potential took the relaxation's first steps, and DFT finished it. No distortion of lower symmetry was looked for, except any that an order of spins or orbitals brings, so the crystal may be unstable against one.", "The values with spin–orbit coupling rest on a further run, with no atom moved. All the others leave it out.", "The hull is built from a list of measured and predicted phases of these elements, in the same method. Most of those were relaxed by a learned potential and then loosely by DFT, which in a few left the potential's cell as it was.", "A label such as Rb1 counts that element's sites, in the structure's order.", "The formation energy is relative to bcc Rb, solid I₂, solid Br₂ and Cl₂ molecules.", "Our list of phases has no other structure of this formula, so none was compared.", "The gap of a halide in r²SCAN+rVV10 is typically 25 to 35% too narrow, by our tests.", "With spin–orbit coupling a gap in r²SCAN+rVV10 is usually too narrow, so it needn't be nearer the real one than the gap without."], "values": {"formation_energy_eV_per_atom": -1.933, "energy_above_hull_meV_per_atom": 14, "cohesive_energy_eV_per_atom": 3.05, "band_gap_eV": 4.31, "gap_is_direct": true, "least_direct_gap_eV": 4.31, "density_g_per_cm3": 3.42, "volume_Å3_per_atom": 42.29, "magnetic_order": "none", "formation_energy_with_spin_orbit_eV_per_atom": -1.925, "band_gap_with_spin_orbit_eV": 4.01, "least_direct_gap_with_spin_orbit_eV": 4.01, "dimensions_of_bonding": 3, "is_polar": false, "nearest_neighbours_Å": {"Rb–Cl": 3.34, "Rb–Br": 3.42, "Rb–I": 3.57}, "neighbours": {"Rb1": "2 Cl at 3.34 Å, 1 Br at 3.42 Å and 3 I (1 at 3.57 and 2 at 3.61 Å) [RbCl₂BrI₃ octahedron, angles 84 to 95°]", "Rb2": "2 Cl at 3.34 Å, 1 Br at 3.43 Å and 3 I (1 at 3.58 and 2 at 3.63 Å) [RbCl₂BrI₃ octahedron, angles 85 to 95°]", "I1": "6 Rb (2 at 3.57 and 4 at 3.63 Å)", "I2": "6 Rb (2 at 3.58, 2 at 3.61 and 2 at 3.63 Å)", "Br": "6 Rb (2 at 3.42 and 4 at 3.43 Å)", "Cl": "6 Rb at 3.34 Å"}, "lowest_mixture_of_other_formulas": [{"formula": "RbI", "space_group": "Fm-3m", "share_of_atoms": 0.5, "formation_energy_eV_per_atom": -1.71, "structure_is_from": "the Materials Project"}, {"formula": "RbCl", "space_group": "Pm-3m", "share_of_atoms": 0.333, "formation_energy_eV_per_atom": -2.282, "structure_is_from": "the Materials Project"}, {"formula": "RbBr", "space_group": "Pm-3m", "share_of_atoms": 0.167, "formation_energy_eV_per_atom": -1.985, "structure_is_from": "the Materials Project"}], "energy_above_that_mixture_meV_per_atom": 14}, "structure": {"cell": {"a": 8.522, "b": 14.758, "c": 8.556, "beta": 109.4}, "sites": [["Rb", "4i", 0.2327, 0, 0.722], ["Rb", "8j", 0.2455, 0.3293, 0.7249], ["I", "2a", 0, 0, 0], ["I", "4g", 0, 0.3366, 0], ["Br", "2d", 0, 0.5, 0.5], ["Cl", "4h", 0, 0.1672, 0.5]], "relaxed_in": "r²SCAN+rVV10", "before_relaxation": {"source": "a calculated one from the Alexandria database", "space_group": "C2/m", "cell": {"a": 8.708, "b": 15.085, "c": 8.818, "beta": 109.23}, "sites": [["Rb", "4i", 0.2346, 0, 0.7257], ["Rb", "8j", 0.2459, 0.3297, 0.7265], ["I", "2a", 0, 0, 0], ["I", "4g", 0, 0.3353, 0], ["Br", "2d", 0, 0.5, 0.5], ["Cl", "4h", 0, 0.1668, 0.5]]}}, "notes_on_the_results": {"notes": ["The RbCl in the mixture lies 5 meV per atom below its usual form, which is in space group Fm-3m (COD 9009736).", "The RbBr in the mixture lies 3 meV per atom below its usual form, which is in space group Fm-3m (COD 9009737).", "No moments survive from a start with parallel spins.", "The band gap is direct, at Γ."], "on_the_method": {"known_error": "On compounds with a large volume per atom in our tests, it missed measured formation enthalpies by 0.06 eV per atom and volumes by 1.7% on average. Its competing phases and elements may have used any of our builds. Put on one zero, their energies agreed within 0.13 meV per atom in nine of ten, but about one magnetic run in fifty ended in another state."}}, "run_times": {"relaxation_and_ground_state": ["The learned potential PET-MAD, first guess at the structure, which DFT may not use (12 atoms): 13 s on 4 vCPUs (AMD EPYC).", "r²SCAN+rVV10 single point (12 atoms, 3×3×3 k-mesh, spin-polarised): 5 s on 16 vCPUs (AMD EPYC).", "r²SCAN+rVV10 single point (12 atoms, 16 k-points): 19 s on 4 vCPUs (Intel Xeon).", "r²SCAN+rVV10 relaxation, 2 runs (12 atoms): 13 s (3×3×3 k-mesh, 5 steps) and 17 s (84 k-points, 2 steps) on 16 vCPUs (Intel Xeon).", "r²SCAN+rVV10 single point with band energies (12 atoms, 3×3×3 k-mesh, bands at 51 k-points): 7 s on 16 vCPUs (AMD EPYC).", "r²SCAN+rVV10 single point with band energies (12 atoms, 3×3×3 k-mesh, bands at 5 k-points): 20 s on 4 vCPUs (Intel Xeon).", "r²SCAN+rVV10+SOC single point with band energies, 2 runs (12 atoms, 16 k-points): 20 s (bands at 10 k-points) and 22 s (with a search for the band edges over many further k-points) on 16 vCPUs (Intel Xeon).", "Together these used 26 vCPU-minutes."]}}